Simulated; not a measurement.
{"formula": "Ti5In2Si2", "space_group": "Cmce", "property": "plasma frequency and Fermi velocity", "method": {"name": "r²SCAN", "program": "The DFT code and BoltzTraP2 26.3.1", "known_error": "In our tests on 28 metals, its plasma frequencies missed the measured ones by 13% in the median and were mostly too high, most of all in the magnets Fe and FeSn, at 1.7 and 2.6 times the measured."}, "notes": ["BoltzTraP2 interpolated the bands from 763 irreducible k-points. The sums over the Fermi surface are at 300 K, without spin–orbit coupling. The plasma frequency is Drude's, unscreened. All electrons are taken to have one mean free path λ, which isn't calculated. Correlations that make electrons heavier are left out."], "values": {"plasma_frequency_eV": 2.15, "rms_fermi_velocity_1e5_m_per_s": 2.03, "resistivity_times_mean_free_path_1e-16_ohm_m2": 23.0, "lowest_plasma_frequency_eV": 1.46, "highest_plasma_frequency_eV": 2.47, "resistivity_times_mean_free_path_along_best_axis_1e-16_ohm_m2": 18.0, "resistivity_times_mean_free_path_along_worst_axis_1e-16_ohm_m2": 41.9}, "structure": {"cell": {"a": 13.874, "b": 6.772, "c": 6.698}, "sites": [["Ti", "4a", 0, 0, 0], ["Ti", "16g", 0.1158, 0.1779, 0.323], ["In", "8d", 0.2215, 0, 0], ["Si", "8f", 0, 0.1245, 0.6253]], "relaxed_in": "r²SCAN", "starting_structure": "a calculated one from the Alexandria database"}, "ground_state": {"method": "r²SCAN", "program": "dft", "energy_above_hull_meV_per_atom": 96, "magnetic_order": "none"}, "notes_on_the_results": {"notes": ["The plasma frequency is 2.47 eV along c, 2.37 along b and 1.46 along a, with a root mean square of 2.15. On their own k-mesh, these sums have 0.75 states per eV and atom at the Fermi level.", "The resistivity times λ is 18.0 × 10⁻¹⁶ Ω m² along c, 19.6 along b and 41.9 along a, with a harmonic mean of 23.0."]}, "run_times": {"this_property": ["r²SCAN single point with band energies, 7 runs (18 atoms, 128 k-points): from 14 s (bands at 58 k-points) to 81 s (bands at 763 k-points) on 16 vCPUs (Intel Xeon), summing to 5.2 min.", "BoltzTraP2, band interpolation and Boltzmann transport, 4 runs (18 atoms, 12 bands): from 4 s (58 irreducible k-points) to 7 s (763 irreducible k-points) on 4 vCPUs (AMD EPYC), summing to 19 s.", "Together these used 85 vCPU-minutes."]}}